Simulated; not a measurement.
{"material": "amorphous HfO₂", "defect": "interstitial Li", "method": "These results are calculated by density functional theory, in the hybrid HSE06 unless a key names another functional. The film is modelled by 6 periodic cells, with no surface, which were chosen from 12 for a low energy and a wide gap. First the learned potential PET-MAD-S 1.6 quenched them from the melt at about 70 K/ps, with springs to keep hot anions from pairing. r²SCAN then aged each by keeping whichever of over 100 local disturbances lowered it, and r²SCAN+rVV10 relaxed it to zero stress. Plain r²SCAN then relaxed its atoms once more. Each site is a random hollow of a cell. The film only relaxes about the defect, and isn't melted or annealed with it, so an impurity that was there during growth may be bonded otherwise. The search can move the defect by a bond or more, and to another place at each charge. Our plane-wave PAW DFT code relaxed each charge at fixed volume and spin, first in r²SCAN (500 eV) from distorted starts and from the neighbouring charges' structures, and then in HSE06 (450 eV) from the best of those, at Γ. Spin–orbit coupling and zero-point motion are left out. Charged cells have Kumagai and Oba's correction, and vertical levels that of Gake et al., both in our own code, with the film's dielectric constants from perturbation theory in r²SCAN, at Γ in one to three of its cells.", "known_error": "In our tests, mostly on vacancies, H and main-group guests in oxides and nitrides, a site's thermodynamic level in HSE06 moved by 0.05 eV in VASP at the same structures (root mean square), by 0.2 in a cell four times as large, and by 0.2 with 60% more starts, which moved a mean of six sites by 0.1. Most hardly moved, and a few by 1 eV or more. Those starts moved HSE06's vertical levels by 0.4 eV, and formation energies in both HSE06 and r²SCAN by 0.2, apart from two sites in Si₃N₄. Where we compared them, HSE06's gaps of such cells lay from about 1.5 eV under measured ones (SiO₂ and AlN) to about 1 over (Nb₂O₅), so whether a level near an edge is in a real film's gap isn't settled.", "check_against_measurements": "In HSE06, eleven vertical levels in amorphous oxides were 0.9 eV from measured absorption, photoemission and detrapping energies (root mean square), which misses our bar of 0.6, though an absorption also has the attraction that these leave out. The error in a change was 1.2 eV, against 2.1 for predicting none. HSE06's thermodynamic levels in two silicate glasses failed against redox potentials in melts: under 80% of pairs were in order, and changes were worse than predicting none. A melt compensates each charge and these cells don't, and the errors follow the defect's charge, by about 1 eV for each unit.", "definitions": "A level is the Fermi level at which two relaxed charges are equal in energy, whatever barrier lies between them. A vertical level keeps the atoms of its first charge, and has no attraction between electron and hole. Each method's edges are its own highest filled and lowest empty levels of the same cell with nothing added. They can be tail states, and they and the film's own traps can lie on the miscoordinated atoms that a fast quench leaves. U is the level at which a charge gains an electron less that at which it loses one. It is given only at sites where every carrier is on or beside the defect, and the spin on the Li changes in both steps with no bond between anions made or broken, so its mean needn't be the difference of the mean levels. A carrier counts as spread if under about half of it lies in a sphere of 15 atoms' volume. So small a cell can't hold a shallow, hydrogen-like state. A state with no unpaired electron is spin-restricted. Each method has its own state of each charge, which is the lowest that it found, except that one with a spread carrier has to be 0.7 eV lower to count, and one with a carrier trapped elsewhere 0.5 eV. Charges that weren't tried can be lower, as the film itself can trap further carriers. A bond is any contact within 0.45 Å of the covalent radii's sum that no third atom bridges at over 80°. Formation energies have the Fermi level at the method's own valence edge, and exchange atoms with bcc Li. They leave out what the glass itself gained, where undoing the defect shows a gain. If the Li held all the change, its formal valence would be the charge. An atom's spin or share is that in its Voronoi cell.", "charges_tried": ["+1", "0"], "site": "5 of 6", "place_angstrom": [4.77, 1.07, 7.38], "the_host_cells_atoms_by_number_of_bonds_in_r2scan": {"Hf": {"5": 1, "6": 17, "7": 16, "8": 1, "9": 1}, "O": {"2": 2, "3": 48, "4": 22}}, "structure_before_relaxing_made_from_the_r2scan_host": {"lattice_angstrom": [[11.121, 0.202, -0.323], [0.203, 11.042, -0.149], [-0.323, -0.149, 10.817]], "positions_angstrom": {"Hf1": [4.98, 5.27, 3.17], "Hf2": [10.66, 5.91, 9.07], "Hf3": [10.78, 9.32, 4.62], "Hf4": [8.72, 0.39, 9.89], "Hf5": [2.32, 7.56, 9.04], "Hf6": [1.1, 0.61, 3.82], "Hf7": [5.89, 2.84, 9.09], "Hf8": [9.4, 3.11, 7.99], "Hf9": [2.0, 3.44, 8.98], "Hf10": [10.93, 4.09, 4.29], "Hf11": [3.6, 10.79, 1.56], "Hf12": [7.27, 9.58, 3.83], "Hf13": [7.41, 6.51, 8.43], "Hf14": [3.95, 2.83, 0.96], "Hf15": [3.06, 3.45, 5.33], "Hf16": [5.07, 8.08, 0.46], "Hf17": [4.77, 7.04, 6.09], "Hf18": [9.9, 5.91, 1.85], "Hf19": [1.32, 6.04, 6.31], "Hf20": [1.15, 1.34, 0.29], "Hf21": [9.69, 2.65, 1.61], "Hf22": [2.74, 8.35, 3.7], "Hf23": [10.43, 8.99, 8.41], "Hf24": [6.66, 0.23, 1.15], "Hf25": [2.11, 5.66, 0.87], "Hf26": [8.87, 1.4, 5.24], "Hf27": [3.83, 10.67, 5.91], "Hf28": [0.79, 0.04, 7.75], "Hf29": [7.2, 9.42, 6.94], "Hf30": [5.41, 1.33, 4.02], "Hf31": [8.52, 8.48, 0.38], "Hf32": [6.93, 5.32, 0.62], "Hf33": [4.43, 10.72, 9.2], "Hf34": [6.43, 3.91, 5.71], "Hf35": [0.59, 8.79, 1.26], "Hf36": [8.18, 6.65, 5.09], "O37": [8.67, 4.35, 1.07], "O38": [10.14, 7.97, 1.64], "O39": [5.57, 1.1, 10.1], "O40": [9.6, 5.77, 3.84], "O41": [1.12, 7.64, 5.08], "O42": [0.56, 7.69, 10.29], "O43": [5.56, 6.47, 1.66], "O44": [5.19, 10.17, 0.38], "O45": [9.01, 8.42, 4.2], "O46": [1.25, 2.38, 4.8], "O47": [3.94, 3.25, 9.78], "O48": [5.96, 7.8, 7.59], "O49": [0.91, 9.47, 3.23], "O50": [6.46, 4.76, 9.46], "O51": [1.7, 5.43, 9.55], "O52": [2.92, 0.15, 7.9], "O53": [0.31, 6.98, 7.92], "O54": [10.58, -0.02, 9.11], "O55": [3.12, 10.57, 3.61], "O56": [3.07, 6.75, 7.3], "O57": [9.07, 7.45, 9.44], "O58": [3.5, 6.95, 0.02], "O59": [9.49, 2.67, 3.74], "O60": [3.82, 1.52, 5.39], "O61": [0.0, 3.83, 8.78], "O62": [4.81, 3.33, 3.99], "O63": [5.56, 10.47, 4.6], "O64": [1.73, 7.18, 2.15], "O65": [0.06, 5.55, 0.54], "O66": [4.97, 1.23, 2.02], "O67": [7.13, 9.21, 1.81], "O68": [4.55, 5.03, 5.66], "O69": [10.21, 1.58, 6.78], "O70": [8.44, 3.38, 6.28], "O71": [6.57, 8.01, 5.03], "O72": [6.51, 7.24, 10.26], "O73": [10.36, 2.31, -0.39], "O74": [5.53, 10.49, 7.42], "O75": [10.8, 5.14, 6.0], "O76": [7.87, 2.03, 8.84], "O77": [2.0, 3.34, 0.27], "O78": [7.16, 0.42, 3.14], "O79": [8.53, 7.67, 6.91], "O80": [7.39, 10.06, 10.35], "O81": [1.75, 4.89, 4.66], "O82": [3.7, 8.69, 5.56], "O83": [8.36, -1.0, 8.35], "O84": [6.99, 5.67, 6.59], "O85": [2.42, 1.56, 2.18], "O86": [3.38, 4.58, 2.01], "O87": [4.05, 6.82, 4.01], "O88": [1.18, 1.61, 9.02], "O89": [6.84, 5.29, 4.09], "O90": [5.77, 3.83, 1.31], "O91": [3.92, 8.78, 2.04], "O92": [2.39, 3.99, 7.09], "O93": [8.87, 5.04, 8.53], "O94": [8.27, 1.39, 0.86], "O95": [10.12, 9.84, -0.04], "O96": [8.08, 10.58, 5.48], "O97": [11.11, 1.24, 1.8], "O98": [1.44, 9.28, 8.47], "O99": [1.82, 10.35, 0.72], "O100": [5.49, 3.0, 7.24], "O101": [10.67, 9.74, 6.53], "O102": [1.69, 10.79, 5.66], "O103": [6.91, 2.06, 5.01], "O104": [10.45, 11.26, 4.11], "O105": [3.31, 0.96, -0.1], "O106": [8.13, 6.72, 1.45], "O107": [3.96, 8.71, 9.39], "O108": [11.02, 4.19, 2.27], "Li109": [4.77, 1.07, 7.38]}}, "gap_in_hse06_ev": 5.72, "gap_in_r2scan_ev": 4.56, "levels": [{"charges": "+1/0", "above_valence_edge_in_hse06_ev": 4.87, "below_conduction_edge_in_hse06_ev": 0.84, "above_valence_edge_in_r2scan_ev": 4.02, "notes_on_hse06": ["Here a carrier lies mainly on the film's atoms beyond the defect's first neighbours at charge 0, in a trap that the film has anyway or that the defect made."]}], "states_in_hse06": [{"charge": "+1", "unpaired_electrons": 0, "lowest_of_the_charges_tried_at_fermi_levels": "below 4.87 eV", "formation_energy_in_r2scan_ev": -4.27, "correction_included_in_hse06_ev": 0.13, "bonds_of_the_added_Li": "O at 1.94, O at 1.96, O at 2.02, O at 2.14 Å", "other_minima": [{"uncorrected_energy_over_this_in_hse06_ev": 0.11, "unpaired_electrons": 0}], "unpaired_electrons_tried_in_either_method": [0], "starts": {"HSE06": 2, "r²SCAN": 9}, "largest_force_ev_per_angstrom": 0.03, "relaxed_positions_of_atoms_that_moved_over_0.15_angstrom": {"Hf1": [4.85, 5.37, 3.24], "Hf4": [8.73, 0.57, 9.71], "Hf7": [5.79, 3.02, 9.35], "Hf8": [9.31, 3.53, 7.49], "Hf9": [1.85, 3.41, 8.94], "Hf10": [10.72, 3.93, 4.4], "Hf13": [7.27, 6.63, 8.47], "Hf15": [2.9, 3.45, 5.25], "Hf21": [9.76, 2.75, 1.47], "Hf26": [8.78, 1.24, 4.79], "Hf28": [0.92, -0.1, 7.76], "Hf34": [6.22, 4.04, 5.75], "Hf36": [8.12, 6.48, 5.18], "O47": [3.81, 3.2, 9.66], "O48": [5.86, 8.04, 7.7], "O50": [6.46, 4.94, 9.48], "O52": [3.0, -0.05, 7.9], "O54": [10.53, 0.05, 8.89], "O59": [9.26, 2.67, 3.49], "O61": [-0.19, 3.78, 8.89], "O62": [4.98, 3.38, 3.92], "O67": [7.29, 9.37, 1.85], "O68": [4.33, 5.01, 5.54], "O69": [9.98, 2.24, 6.04], "O70": [8.24, 4.41, 5.95], "O74": [5.68, 10.75, 7.34], "O75": [10.78, 4.94, 6.17], "O76": [8.02, 2.13, 8.48], "O78": [7.3, 0.55, 3.22], "O80": [7.52, 10.16, 10.36], "O81": [1.56, 4.87, 4.68], "O84": [6.39, 5.86, 6.73], "O89": [6.68, 5.46, 4.11], "O90": [5.85, 3.7, 0.76], "O93": [8.79, 5.24, 8.45], "O94": [8.27, 1.54, 0.73], "O95": [10.25, 9.84, -0.19], "O100": [5.6, 3.08, 7.41], "O102": [1.75, 10.93, 5.66], "O103": [6.91, 2.09, 5.35], "O104": [10.48, 11.14, 3.99], "Li109": [6.52, 1.4, 7.14]}}, {"charge": "0", "unpaired_electrons": 1, "carriers": "some trapped elsewhere in the film", "lowest_of_the_charges_tried_at_fermi_levels": "above 4.87 eV", "formation_energy_in_r2scan_ev": -0.25, "bonds_of_the_added_Li": "O at 1.90, O at 1.93, O at 1.99, O at 2.13 Å", "atoms_with_most_spin": [{"atom": "Hf15", "spin": 0.39, "from_the_added_atom_angstrom": 4.7, "bonds": "O at 2.04, O at 2.07, O at 2.10, O at 2.11, O at 2.14 Å"}, {"atom": "Hf1", "spin": 0.24, "from_the_added_atom_angstrom": 5.8, "bonds": "O at 1.97, O at 2.05, O at 2.08, O at 2.09, O at 2.11, O at 2.32 Å"}], "other_minima": [{"uncorrected_energy_over_this_in_hse06_ev": 0.84, "unpaired_electrons": 1}], "unpaired_electrons_tried_in_either_method": [1], "starts": {"HSE06": 2, "r²SCAN": 25}, "largest_force_ev_per_angstrom": 0.009, "relaxed_positions_of_atoms_that_moved_over_0.15_angstrom": {"Hf1": [4.76, 5.29, 3.32], "Hf4": [8.74, 0.57, 9.73], "Hf7": [5.82, 3.01, 9.35], "Hf8": [9.32, 3.55, 7.5], "Hf9": [1.87, 3.43, 8.9], "Hf10": [10.67, 3.96, 4.44], "Hf13": [7.25, 6.64, 8.49], "Hf14": [3.94, 2.76, 0.82], "Hf15": [2.84, 3.5, 5.18], "Hf21": [9.75, 2.75, 1.49], "Hf26": [8.79, 1.24, 4.82], "Hf27": [3.89, 10.79, 5.79], "Hf28": [0.95, -0.1, 7.74], "Hf30": [5.6, 1.44, 4.01], "Hf34": [6.26, 4.02, 5.74], "Hf36": [8.11, 6.49, 5.2], "O46": [1.14, 2.37, 4.65], "O47": [3.81, 3.18, 9.61], "O48": [5.87, 8.06, 7.74], "O50": [6.45, 4.95, 9.5], "O52": [3.02, -0.05, 7.88], "O54": [10.59, 0.06, 8.97], "O59": [9.23, 2.66, 3.5], "O60": [3.92, 1.69, 5.25], "O61": [-0.18, 3.79, 8.9], "O62": [5.4, 3.41, 3.84], "O67": [7.29, 9.36, 1.86], "O68": [4.37, 4.94, 5.58], "O69": [9.99, 2.26, 6.06], "O70": [8.26, 4.41, 5.94], "O71": [6.53, 8.12, 5.16], "O72": [6.49, 7.34, 10.37], "O74": [5.7, 10.77, 7.33], "O75": [10.71, 4.97, 6.22], "O76": [8.03, 2.13, 8.51], "O78": [7.34, 0.54, 3.22], "O81": [1.4, 4.9, 4.69], "O84": [6.41, 5.86, 6.77], "O86": [3.47, 4.5, 1.84], "O87": [3.97, 6.88, 4.17], "O88": [1.23, 1.56, 8.87], "O89": [6.63, 5.61, 4.18], "O90": [5.86, 3.64, 0.7], "O92": [2.23, 4.09, 7.03], "O93": [8.78, 5.24, 8.47], "O94": [8.28, 1.52, 0.73], "O95": [10.25, 9.84, -0.16], "O100": [5.64, 3.08, 7.42], "O102": [1.77, 10.97, 5.65], "O103": [6.95, 2.03, 5.43], "O104": [10.5, 11.14, 4.0], "Li109": [6.55, 1.39, 7.17]}}]}